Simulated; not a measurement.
{"formula": "Mg6CdZnO8", "space_group": "P4/mmm", "property": "Seebeck coefficient against doping and temperature", "of": {"carriers": "holes"}, "method": {"name": "Boltzmann equation at a constant relaxation time, on r²SCAN's bands with spin–orbit coupling", "program": "The DFT code and BoltzTraP2 26.3.1", "known_error": "In our only tests with gaps over 1 eV in r²SCAN, on three oxides and TiCoSb, whose gaps reach 2.2 eV, it fell short of all 14 measured coefficients, typically by a third. Our checks add no k-points between the lines that a note describes, so a value can occasionally be off by several times what they show, above all where many bands cross near an edge, as in a supercell."}, "notes": ["Each mass is that of one parabolic band with as many holes and the same conductivity or Seebeck coefficient.", "While one sign of carrier conducts, the coefficient depends on how the relaxation time changes with energy, and not on its length. The second set of values has scattering in proportion to the density of states, which in doped crystals missed measurements by more, nearly always falling short, and sometimes had the wrong sign.", "The highest power factor is sought among the dopings of 10¹⁷ to 10²¹ per cm³ that give the coefficient the carriers' own sign, and leave the Fermi level within 0.5 eV of the gap.", "Doping only moves the Fermi level in the static crystal's bands, which is crude at 10²¹ per cm³. Phonon drag and polarons are left out, and whether the crystal can be so doped or so heated isn't calculated.", "The remaining notes are on the crystal's structure and ground state.", "The gap of an oxide of Zn, Cd, In or tetravalent Sn in r²SCAN is often half the real one."], "caution": "Some of these results are doubtful; see the notes after them.", "structure": {"cell": {"a": 4.311, "c": 8.585}, "sites": [["Mg", "1a", 0, 0, 0], ["Mg", "1c", 0.5, 0.5, 0], ["Mg", "4i", 0, 0.5, 0.2446], ["Cd", "1b", 0, 0, 0.5], ["Zn", "1d", 0.5, 0.5, 0.5], ["O", "2e", 0, 0.5, 0.5], ["O", "2f", 0, 0.5, 0], ["O", "2g", 0, 0, 0.2336], ["O", "2h", 0.5, 0.5, 0.2478]], "relaxed_in": "r²SCAN", "starting_structure": "a calculated one from the Alexandria database"}, "values": {"net_doping_per_cm3": [1e+18, 1e+19, 1e+20, 1e+21], "seebeck_coefficient_microvolt_per_K": {"300 K": [515, 317, 123, 14], "600 K": [575, 377, 179, 29], "900 K": [610, 411, 213, 43]}, "seebeck_coefficient_with_scattering_by_density_of_states_microvolt_per_K": {"300 K": [513, 315, 120, 10], "600 K": [571, 372, 175, 20], "900 K": [603, 405, 206, 29]}, "seebeck_coefficient_by_axis_microvolt_per_K": {"a": {"300 K": [515, 317, 123, 14], "600 K": [575, 377, 179, 29], "900 K": [610, 411, 213, 43]}, "c": {"300 K": [null, null, null, null], "600 K": [null, null, null, null], "900 K": [null, null, null, null]}}, "conductivity_over_relaxation_time_1e18_per_ohm_m_s": {"300 K": [0.043, 0.43, 4.3, 35], "600 K": [0.042, 0.42, 4.2, 35], "900 K": [0.041, 0.41, 4.0, 34]}, "conductivity_over_relaxation_time_by_axis_1e18_per_ohm_m_s": {"a": {"300 K": [0.065, 0.65, 6.4, 53], "600 K": [0.063, 0.63, 6.2, 52], "900 K": [0.061, 0.61, 6.1, 51]}, "c": {"300 K": [null, null, null, null], "600 K": [null, null, null, null], "900 K": [null, null, null, null]}}, "undoped_seebeck_coefficient_microvolt_per_K": {"900 K": -331}, "undoped_seebeck_coefficient_with_scattering_by_density_of_states_microvolt_per_K": {"900 K": -904}, "undoped_seebeck_coefficient_by_axis_microvolt_per_K": {"a": {"900 K": -113}, "c": {"900 K": -1249}}, "undoped_conductivity_over_relaxation_time_1e18_per_ohm_m_s": {"900 K": 1.8e-05}, "undoped_conductivity_over_relaxation_time_by_axis_1e18_per_ohm_m_s": {"a": {"900 K": 2.2e-05}, "c": {"900 K": 1e-05}}, "undoped_carriers_of_each_sign_per_cm3": {"900 K": 150000000000000.0}, "fermi_level_below_the_valence_band_top_eV": {"300 K": [-0.1, -0.04, 0.04, 0.43], "600 K": [-0.24, -0.12, 0.02, 0.43], "900 K": [-0.4, -0.22, -0.02, 0.43]}, "conductivity_mass_in_electron_masses": {"300 K": [0.65, 0.65, 0.66, 0.8], "600 K": [0.67, 0.67, 0.68, 0.81], "900 K": [0.69, 0.69, 0.7, 0.83]}, "seebeck_mass_in_electron_masses": {"300 K": [1.2, 1.2, 1.0, 0.48], "600 K": [0.94, 0.93, 0.86, 0.48], "900 K": [0.82, 0.82, 0.77, 0.48]}, "highest_power_factor_over_relaxation_time_1e10_W_per_m_K2_s": {"300 K": 6.9, "600 K": 13, "900 K": 19}, "doping_at_that_power_factor_per_cm3": {"300 K": 6e+19, "600 K": 1e+20, "900 K": 2e+20}, "seebeck_coefficient_at_that_power_factor_microvolt_per_K": {"300 K": 170, "600 K": 170, "900 K": 171}, "gap_of_these_bands_eV": 2.02}, "ground_state": {"method": "r²SCAN", "program": "dft", "energy_above_hull_meV_per_atom": 77, "magnetic_order": "none"}, "notes_on_the_results": {"notes": ["The bands have a gap of 2.02 eV, against a gap of 2.02 eV without spin–orbit coupling.", "Within 0.3 eV of their top, the valence bands have maxima at M (one valley). Valleys with a barrier of under 15 meV between them count as one. Where two bands cross, the interpolation can make the crossing look like a valley.", "The sums count the calculated bands' states within 1.2 eV of the band edges, with BoltzTraP2's limit on the Fermi function's argument (fd._FD_XMAX) set to 60. For the second set, our script finds the mean squared velocity at each energy in bins of 0.005 meV, on up to eight randomly shifted k-meshes.", "BoltzTraP2 interpolated the bands from 225 k-points that symmetry leaves distinct, and misses further points near the edges by about 1 meV. The crystal's lattice planes lie up to 8.6 Å apart, so each k-point near a band edge was put on a line of 12 across the zone, at right angles to those planes. As a check, the sums were repeated with lines of half as many, and with a Fourier series that is smoother from one line to the next, each time with other random shifts. That changes the given tables of Seebeck coefficients and conductivities by 1% or less, with a coefficient's size taken as at least 86 μV/K and at most 500. Any that it changes by over 5%, or doesn't give, is null, as is an axis's coefficient wherever its conductivity is. So is any mass or power factor that rests on one, or itself changes by over 10%, or whose best doping isn't settled.", "The undoped values hang on the gap, and the coefficient above all on the assumption that electrons and holes have the same relaxation time. At 900 K they hold only for a perfect crystal, since a real one's defects can outnumber so few carriers. At 300 and 600 K so few carriers cross the gap that they aren't given.", "The values without an axis are for grains of all orientations side by side. It can conduct under 5% as well along c as it does at best, so the coefficient there is of little use."]}, "run_times": {"this_property": ["r²SCAN+SOC single point with band energies, 3 runs (16 atoms, 64 k-points): from 9 s (bands at 32 k-points) to 26 s (bands at 83 k-points) on 16 vCPUs, summing to 49 s.", "r²SCAN+SOC single point with band energies (16 atoms, 64 k-points, bands at 85 k-points): 61 s on 4 vCPUs (Intel Xeon).", "BoltzTraP2, band interpolation and Boltzmann transport, 3 runs (16 atoms, 3 bands): from 6 s to 7 s (both of those: 225 irreducible k-points) on 4 vCPUs (AMD EPYC), summing to 20 s.", "BoltzTraP2, band interpolation and search for valleys (16 atoms, 3 bands, 146 irreducible k-points): 2 s on 4 vCPUs (Intel Xeon).", "Together these used 19 vCPU-minutes."]}}